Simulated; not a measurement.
{"formula": "La2Be2O5", "space_group": "C2/c", "property": "Seebeck coefficient against doping and temperature", "of": {"carriers": "holes"}, "method": {"name": "Boltzmann equation at a constant relaxation time, on HSE06's bands with spin–orbit coupling, as our own script fitted them to its levels and r²SCAN's", "program": "The DFT code and BoltzTraP2 26.3.1", "known_error": "In our only tests with gaps over 1 eV in r²SCAN, on three oxides and TiCoSb, whose gaps reach 2.2 eV, it fell short of all 14 measured coefficients, typically by a third."}, "notes": ["BoltzTraP2 interpolated the bands from 269 k-points that symmetry leaves distinct, and misses further points near the edges by about 1 meV.", "Each mass is that of one parabolic band with as many holes and the same conductivity or Seebeck coefficient.", "While one sign of carrier conducts, the coefficient depends on how the relaxation time changes with energy, and not on its length. The second set of values has scattering in proportion to the density of states, which in doped crystals missed measurements by more, nearly always falling short, and sometimes had the wrong sign.", "Doping only moves the Fermi level in the static crystal's bands, which is crude at 10²¹ per cm³. Phonon drag and polarons are left out, and whether the crystal can be so doped or so heated isn't calculated.", "The remaining notes are on the crystal's structure and ground state.", "The gap in r²SCAN is typically 20 to 30% too narrow, by our tests."], "caution": "Some of these results are doubtful; see the notes after them.", "values": {"net_doping_per_cm3": [1e+18, 1e+19, 1e+20, 1e+21], "seebeck_coefficient_microvolt_per_K": {"300 K": [600, 404, 220, 87], "600 K": [716, 518, 323, 148], "900 K": [771, 573, 376, 188]}, "seebeck_coefficient_with_scattering_by_density_of_states_microvolt_per_K": {"300 K": [516, 320, 138, 42], "600 K": [629, 431, 238, 82], "900 K": [694, 496, 300, 122]}, "seebeck_coefficient_by_axis_microvolt_per_K": {"best conducting": {"300 K": [600, 403, 220, 86], "600 K": [712, 514, 319, 142], "900 K": [763, 565, 368, 178]}, "second": {"300 K": [611, 414, 230, 91], "600 K": [722, 524, 328, 148], "900 K": [772, 574, 376, 185]}, "third": {"300 K": [562, 365, 177, 76], "600 K": [732, 535, 348, 232], "900 K": [858, 660, 465, 292]}}, "conductivity_over_relaxation_time_1e18_per_ohm_m_s": {"300 K": [0.018, 0.18, 1.7, 14], "600 K": [0.014, 0.14, 1.4, 12], "900 K": [0.011, 0.11, 1.1, 9.9]}, "conductivity_over_relaxation_time_by_axis_1e18_per_ohm_m_s": {"best conducting": {"300 K": [0.037, 0.37, 3.5, 28], "600 K": [0.028, 0.28, 2.8, 24], "900 K": [0.022, 0.22, 2.2, 19]}, "second": {"300 K": [0.014, 0.14, 1.3, 12], "600 K": [0.012, 0.12, 1.1, 10], "900 K": [0.0094, 0.094, 0.93, 8.4]}, "third": {"300 K": [0.0031, 0.031, 0.27, 1.2], "600 K": [0.002, 0.02, 0.19, 1.6], "900 K": [0.0021, 0.021, 0.21, 2.1]}}, "fermi_level_below_the_valence_band_top_eV": {"300 K": [-0.11, -0.05, 0.02, 0.12], "600 K": [-0.3, -0.18, -0.05, 0.1], "900 K": [-0.51, -0.33, -0.15, 0.05]}, "conductivity_mass_in_electron_masses": {"300 K": [1.6, 1.6, 1.7, 2.1], "600 K": [2.0, 2.0, 2.1, 2.4], "900 K": [2.5, 2.5, 2.5, 2.8]}, "seebeck_mass_in_electron_masses": {"300 K": [2.3, 2.3, 2.5, 3.1], "600 K": [2.8, 2.8, 2.8, 3.0], "900 K": [2.9, 2.9, 2.9, 2.9]}, "highest_power_factor_over_relaxation_time_1e10_W_per_m_K2_s": {"300 K": 11, "600 K": 26, "900 K": 35}, "doping_at_that_power_factor_per_cm3": {"300 K": 5e+20, "600 K": 9e+20, "900 K": 1e+21}, "seebeck_coefficient_at_that_power_factor_microvolt_per_K": {"300 K": 119, "600 K": 156, "900 K": 188}, "gap_of_these_bands_eV": 5.67}, "structure": {"cell": {"a": 7.533, "b": 7.35, "c": 7.432, "beta": 91.55}, "sites": [["La", "8f", 0.2369, 0.4646, 0.6957], ["Be", "8f", 0.0306, 0.2175, 0.9696], ["O", "4a", 0, 0, 0], ["O", "4c", 0.25, 0.25, 0], ["O", "4e", 0, 0.7492, 0.25], ["O", "8f", 0.0982, 0.3434, 0.4167]], "relaxed_in": "r²SCAN", "starting_structure": "a calculated one from the Materials Project"}, "ground_state": {"method": "r²SCAN", "program": "dft", "energy_above_hull_meV_per_atom": 10, "magnetic_order": "none"}, "notes_on_the_results": {"notes": ["The bands are r²SCAN's, corrected by a fit to HSE06's own levels at 54 k-points. Near the edges the fit misses a point that is left out of it by about 8 meV, on average.", "The bands have a gap of 5.67 eV, against a gap of 4.45 eV in r²SCAN with spin–orbit coupling. HSE06 places f bands only roughly, so these results would be unreliable if the narrow f bands of La lay near a band edge, which this calculation doesn't tell.", "Within 0.3 eV of their top, the valence bands have maxima at Γ (one valley), at Γ (one valley, 0.20 eV lower) and at Γ (one valley, 0.27 eV lower).", "The values without an axis are for grains of all orientations side by side. In so low a symmetry the axes are the conductivity's principal ones, which are found anew at each doping and temperature. It can conduct under 5% as well along the third as it does at best, so the coefficient there is of little use.", "The highest power factor is sought among the dopings of 10¹⁷ to 10²¹ per cm³ that give the coefficient the carriers' own sign, and leave the Fermi level within 0.5 eV of the gap. At 900 K it is still rising at one of those limits."]}, "run_times": {"this_property": ["r²SCAN+SOC single point with band energies, 5 runs (18 atoms, 45 k-points): from 16 s (bands at 12 k-points) to 53 s (bands at 88 k-points) on 16 vCPUs, summing to 3.0 min.", "Gaussian-process model of a hybrid's correction to the bands, 4 runs: 1 to 2 s each on 4 vCPUs (AMD EPYC), summing to 7 s.", "HSE06+SOC single point with band energies, 3 runs (18 atoms, 30 k-points, light settings): from 2.8 min (bands at 12 k-points) to 4.1 min (bands at 18 k-points) on 16 vCPUs (Intel Xeon), summing to 9.8 min.", "BoltzTraP2, band interpolation and Boltzmann transport (18 atoms, 13 bands, 269 irreducible k-points): 5 s on 4 vCPUs (AMD EPYC).", "BoltzTraP2, band interpolation and search for valleys (18 atoms, 13 bands, 269 irreducible k-points): 2 s on 4 vCPUs (AMD EPYC).", "Together these used 3.4 vCPU-hours."]}}